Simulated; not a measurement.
{"material": "amorphous Ga₂₆Ge₂₅Se₄₉", "family": "infrared chalcogenide glasses", "design": {"base": "Se", "second": "Ga", "second_percent": 26, "third": "Ge", "third_percent": 25, "fourth": null, "fourth_percent": 0}, "nominal_atomic_percent": {"Ga": 26.0, "Ge": 25.0, "Se": 49.0}, "method": "One cell of this glass, which learned potentials quenched from the melt and DFT then relaxed. One cell's values scatter about the glass's. The melts were cooled under a load, which was chosen to bring six trial glasses near their measured densities. So fast a quench leaves more disorder than a real glass has, and the composition may really crystallise or unmix. VASP then calculated the cells in r²SCAN+rVV10 at one k-point, without spin. A cell counts as relaxed if no force is over 0.15 eV/Å. A learned potential proposes how the ions follow a strain or a field, and directions in which it slides are pinned. That can leave one cell's modulus a fifth too high. The moduli are Voigt's averages, an upper bound. Neighbours are counted within 0.4 Å of the sum of their covalent radii but not across four-membered rings, and their means are over the atoms. The mean bond length averages each kind of bond's median. The formation energy is from the elements' crystals and molecules, whose runs had their own cutoff and k-meshes, with no correction. The electrons' responses are plain r²SCAN's. The spectrum is of independent electrons on a finer mesh, with the empty bands raised by HSE06's shift. Tauc's line is fitted where α is 100,000 to 400,000 per cm. The index is at 1550 nm, from that spectrum alone. The index leaves out the defects' absorption, below the Tauc gap or under 0.25 eV in r²SCAN. A nearly gapless cell's index can be a fifth from the others'.", "check_against_measurements": {"summary": "Against measurements on chalcogenide films and glasses, this method's mean error, and its root-mean-square error in a change, were: density 3% low and 4% (32 cases, and 1 with no value); Young's modulus 14% low and 20% (32 cases); index 7% high and 11% (18 cases); dielectric constant κ 4% high and 24% (8 cases, and 2 with no value); Tauc gap 22% low and 29% (27 cases). Over amorphous materials of all sorts, they were 1% high and 2% for 50 bond lengths, and 1% high and 13% for 53 coordination numbers. Between like materials the Tauc gap did no better than predicting no change. There were too few cases to judge dielectric constant κ. No formation energy or thermal conductivity was compared.", "properties": {"density": {"bar": "met", "least_change_taken_as_resolved": "10%"}, "Young's modulus": {"bar": "missed, with an error in a change of 20%, against a bar of 13% and 44% for predicting no change", "least_change_taken_as_resolved": "22%"}, "refractive index": {"bar": "missed, with an error in a change of 11%, against a bar of 3.5% and 22% for predicting no change", "least_change_taken_as_resolved": "13%"}, "mean bond length": {"bar": "missed, with an error in a change of 2.7% among films, against a bar of 2% and 22% for predicting no change", "least_change_taken_as_resolved": "4%"}, "mean coordination number": {"bar": "missed, with an error in a change of 13% (15% among films), against a bar of 10% and 69% for predicting no change", "least_change_taken_as_resolved": "17%"}}, "failed": {"Tauc gap, between like materials": "an error in a change of 29%, against a bar of 9% and 24% for predicting no change"}}, "atoms_in_the_cell": {"Ga": 26, "Ge": 25, "Se": 49}, "density_g_per_cm3": 4.882, "youngs_modulus_gpa": 42.564, "mean_coordination": 3.26, "mean_bond_length_angstrom": 2.485, "formation_energy_ev_per_atom": -0.336, "static_dielectric_constant": 16.324, "refractive_index": 3.236, "tauc_gap_ev": 0.966, "bulk_modulus_gpa": 30.529, "shear_modulus_gpa": 16.789, "electronic_dielectric_constant": 9.871, "hse06_gap_between_levels_at_gamma_ev": 0.809, "failures": [], "structure_from_the_learned_potential": {"cubic_cell_side_angstrom": 13.67, "positions_angstrom": {"Ga": [[13.303, 0.822, 9.502], [8.38, 8.793, 12.577], [11.79, 10.768, 12.942], [13.213, 0.251, 13.39], [8.686, 7.103, 9.631], [0.917, 5.51, 2.968], [1.972, 11.261, 12.582], [10.895, 7.571, 6.98], [8.993, 1.435, 3.982], [8.763, 11.912, 9.786], [7.627, 4.47, 12.738], [6.966, 1.716, 10.373], [11.062, 3.476, 6.654], [5.099, 12.075, 9.699], [8.915, 13.286, 7.691], [4.815, 12.41, 6.513], [6.559, 7.914, 2.166], [8.718, 5.801, 4.568], [1.632, 4.449, 10.513], [3.247, 13.358, 0.962], [12.26, 0.396, 5.875], [4.594, 8.578, 12.187], [1.743, 12.654, 7.309], [9.961, 9.295, 2.853], [4.1, 9.274, 7.369], [3.59, 2.568, 2.836]], "Ge": [[11.69, 11.113, 7.954], [0.447, 5.895, 6.593], [0.977, 11.319, 2.61], [8.369, 10.922, 3.891], [8.213, 13.091, 5.291], [4.103, 6.236, 4.259], [1.281, 2.666, 8.657], [3.369, 3.849, 4.969], [5.299, 3.841, 12.89], [13.574, 3.72, 0.756], [7.907, 2.182, 1.727], [9.847, 13.436, 1.947], [3.652, 3.499, 7.584], [12.527, 6.309, 11.862], [3.49, 5.372, 12.068], [13.368, 10.207, 5.069], [2.899, 7.827, 9.178], [11.809, 0.724, 11.473], [0.406, 7.709, 13.469], [0.455, 8.937, 2.037], [8.524, 3.616, 7.251], [10.495, 2.489, 12.737], [5.442, 2.308, 1.205], [7.486, 7.164, 6.145], [5.276, 8.06, 5.54]], "Se": [[8.856, 7.131, 2.466], [5.888, 13.537, 4.787], [7.987, 11.933, 1.752], [2.856, 5.928, 7.475], [1.891, 7.569, 3.698], [11.034, 5.733, 5.348], [6.336, 9.324, 0.084], [12.834, 1.705, 1.585], [4.824, 2.592, 10.888], [10.392, 9.09, 0.251], [6.029, 9.652, 3.783], [8.73, 6.495, 11.987], [11.31, 2.224, 4.525], [11.103, 0.922, 7.944], [7.248, 1.586, 7.941], [12.49, 5.522, 1.82], [11.443, 11.827, 5.418], [3.641, 10.484, 10.933], [2.981, 10.883, 1.077], [8.99, 8.982, 6.589], [12.186, 8.534, 3.57], [0.923, 4.063, 4.862], [1.847, 13.657, 12.562], [12.997, 4.099, 8.062], [8.073, 9.516, 10.293], [6.096, 10.823, 7.86], [8.889, 0.766, 13.563], [6.878, 12.964, 11.077], [10.879, 12.104, 11.138], [0.157, 9.764, 11.95], [8.884, 4.235, 1.129], [7.212, 5.712, 8.13], [10.901, 6.642, 9.152], [0.538, 6.632, 10.099], [12.895, 8.994, 7.249], [2.411, 0.516, 2.96], [0.926, 0.734, 5.94], [4.89, 6.857, 10.495], [2.881, 10.993, 5.93], [5.348, 5.887, 2.253], [12.53, 12.017, 1.186], [3.767, 0.022, 8.413], [13.345, 3.859, 12.068], [2.926, 7.372, 13.511], [7.678, 3.585, 4.925], [5.403, 0.147, 0.268], [0.197, 12.049, 9.007], [2.212, 4.228, 1.282], [8.793, 3.185, 10.952]]}}, "structure_relaxed_by_dft": {"cubic_cell_side_angstrom": 13.662, "positions_angstrom": {"Ga": [[13.34, 0.753, 9.501], [8.347, 8.809, 12.617], [11.733, 10.724, 12.918], [13.189, 0.238, 13.388], [8.571, 7.346, 9.564], [0.948, 5.486, 3.021], [1.95, 11.24, 12.566], [10.916, 7.617, 6.892], [9.002, 1.522, 4.017], [8.734, 11.924, 9.774], [7.603, 4.494, 12.649], [6.909, 1.686, 10.271], [10.841, 3.252, 6.799], [5.136, 12.08, 9.684], [8.892, 13.212, 7.66], [4.842, 12.388, 6.481], [6.593, 7.905, 2.163], [8.771, 5.751, 4.703], [1.588, 4.407, 10.546], [3.281, 13.357, 0.968], [12.288, 0.367, 5.847], [4.512, 8.567, 12.206], [1.776, 12.575, 7.326], [9.968, 9.24, 2.837], [4.256, 9.191, 7.442], [3.688, 2.562, 2.88]], "Ge": [[11.717, 11.029, 7.982], [0.394, 5.81, 6.598], [0.962, 11.357, 2.619], [8.42, 10.938, 3.794], [8.222, 13.082, 5.225], [4.16, 6.297, 4.243], [1.265, 2.644, 8.65], [3.474, 3.866, 5.014], [5.287, 3.85, 12.86], [13.614, 3.66, 0.804], [7.953, 2.186, 1.679], [9.875, 13.466, 1.922], [3.632, 3.499, 7.667], [12.453, 6.142, 11.844], [3.401, 5.338, 12.112], [13.395, 10.199, 5.01], [2.801, 7.916, 9.18], [11.798, 0.709, 11.448], [0.336, 7.664, 13.472], [0.464, 8.927, 2.048], [8.427, 3.713, 7.488], [10.457, 2.52, 12.655], [5.495, 2.313, 1.188], [7.533, 7.304, 6.091], [5.354, 8.195, 5.428]], "Se": [[8.854, 7.086, 2.522], [5.886, 13.477, 4.693], [8.076, 11.898, 1.622], [2.772, 5.884, 7.536], [1.884, 7.577, 3.727], [11.072, 5.694, 5.405], [6.281, 9.307, 0.102], [12.876, 1.643, 1.638], [4.779, 2.579, 10.878], [10.41, 8.985, 0.236], [6.046, 9.765, 3.655], [8.647, 6.55, 11.893], [11.336, 2.201, 4.543], [11.153, 0.756, 7.96], [7.278, 1.464, 7.882], [12.521, 5.484, 1.851], [11.469, 11.778, 5.419], [3.625, 10.471, 10.91], [2.976, 10.889, 1.068], [9.09, 9.109, 6.338], [12.189, 8.495, 3.555], [1.013, 3.992, 4.882], [1.835, 13.64, 12.543], [12.944, 4.018, 8.025], [7.961, 9.645, 10.392], [6.189, 10.873, 7.854], [8.927, 0.74, 13.489], [6.885, 12.988, 11.093], [10.897, 12.06, 11.078], [0.129, 9.735, 11.943], [8.904, 4.246, 1.023], [6.773, 6.602, 8.234], [10.833, 6.976, 9.177], [0.435, 6.541, 10.129], [12.995, 8.966, 7.149], [2.492, 0.504, 3.004], [0.964, 0.683, 5.971], [4.725, 6.82, 10.563], [2.926, 10.92, 5.973], [5.356, 5.882, 2.237], [12.442, 11.991, 1.166], [3.786, 0.01, 8.386], [13.356, 3.69, 12.105], [2.874, 7.347, 13.58], [7.753, 3.542, 4.996], [5.438, 0.14, 0.253], [0.248, 11.973, 9.043], [2.245, 4.205, 1.332], [8.735, 3.175, 10.86]]}}, "run_times": ["melt and quench on a learned NEP in LAMMPS, and an anneal on PET-MAD-S 1.6, 6 runs (100 atoms): 1,034 to 1,424 s each on 4 vCPUs (AMD EPYC).", "r²SCAN+rVV10 relaxation in VASP, 6 runs (100 atoms): 292 to 895 s each on 16 vCPUs (AMD EPYC, Intel Xeon).", "r²SCAN response to a field in VASP, 4 runs (100 atoms): 1,167 to 1,825 s each on 16 vCPUs (AMD EPYC, Intel Xeon).", "r²SCAN+rVV10 force constants in VASP, 4 runs (100 atoms): 528 to 638 s each on 16 vCPUs (AMD EPYC).", "r²SCAN+rVV10 elastic constants in VASP, 6 runs (100 atoms): 518 to 795 s each on 16 vCPUs (AMD EPYC, Intel Xeon).", "HSE06 levels in VASP, 4 runs (100 atoms): 148 to 230 s each on 16 vCPUs (AMD EPYC).", "r²SCAN optical spectrum in VASP, 4 runs (100 atoms): 319 to 566 s each on 16 vCPUs (AMD EPYC)."]}